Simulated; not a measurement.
{"formula": "Pd5Sn", "space_group": "C2/m", "property": "Mössbauer parameters", "of": {"nucleus": "119Sn"}, "method": {"name": "r²SCAN", "program": "dft", "known_error": "In our tests its isomer shifts missed 27 measured ones by 0.12 mm/s on average, and its splittings were typically a quarter off, and too large for tin(II)."}, "notes": ["The parameters are for atoms at rest. Velocities are for the γ ray of 23.87 keV. The splitting has the sign of eQVzz, for the excited level's tabulated quadrupole moment Q of −132 mb (Stone, IAEA, INDC(NDS)-0833, 2021).", "The isomer shift is against CaSnO₃ or SnO₂, from the density at the nucleus by a straight line that is fitted to the measured shifts of 27 sites. How well it ranks similar crystals hasn't been tested.", "Spin–orbit coupling is left out, which can move the gradients at and beside Sn. In our tests it moved some heavy elements' by next to nothing, and Bi's in Bi₂Se₃ by over half."], "values": {"sites": {"Sn": {"isomer_shift_mm_per_s": 1.46, "quadrupole_splitting_mm_per_s": 0.18, "Vzz_1e21_V_per_m2": -2.15, "asymmetry": 0.15, "Vzz_axis": "at 14° to its shortest bond (to Pd)"}}}, "structure": {"cell": {"a": 8.672, "b": 4.039, "c": 5.582, "beta": 106.62}, "sites": [["Pd", "2a", 0, 0, 0], ["Pd", "4i", 0.3327, 0, 0.1653], ["Pd", "4i", 0.3343, 0, 0.668], ["Sn", "2c", 0, 0, 0.5]], "relaxed_in": "r²SCAN", "starting_structure": "a calculated one from the Alexandria database"}, "ground_state": {"method": "r²SCAN", "program": "dft", "energy_above_hull_meV_per_atom": 0, "magnetic_order": "none"}, "notes_on_the_results": {"notes": ["By Löwdin's projections, Sn's valence shell holds 1.32 s and 2.55 p electrons, of which the p orbital along the axis of Vzz holds 0.87 electrons, and the two across it 0.84 each on average. These counts move charge from anions to cations, so they compare only between sites with like neighbours, and to about 0.03 electron. In our tests an imbalance of under 0.2 electron followed the gradient poorly. In a few test crystals an s electron was worth about +3.6 mm/s of shift, and a p electron −0.4."]}, "run_times": {"this_property": ["r²SCAN single point with electric field gradients, 2 runs (6 atoms): 12 s (2,160 k-points) and 34 s (4,320 k-points) on 16 vCPUs (AMD EPYC).", "r²SCAN single point (6 atoms, 972 k-points): 35 s on 4 vCPUs (AMD EPYC).", "Together these used 15 vCPU-minutes."]}}